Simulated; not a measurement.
{"formula": "Sn3(P2O7)2", "space_group": "P2_1/c", "property": "lattice thermal conductivity", "of": {"temperature_K": 600}, "method": {"name": "the phonons' Boltzmann equation with three-phonon, four-phonon and isotope scattering, and wave-like tunnelling between branches, on forces from r²SCAN", "program": "The DFT code, phono3py 4.13 and FourPhonon 1.3, with our own scripts for the force constants", "known_error": "In our test of r²SCAN near 300 K on 7 crystals with such strongly damped phonons, it was typically a factor of 1.4 from the measured value, and mostly too low."}, "notes": ["The crystal is taken as perfectly ordered, and any mixing of its elements on one kind of site, as in a solid solution, would usually lower the conductivity, and greatly if their masses differ widely.", "The conductivity is a mean over directions, for the perfect lattice as it is at 0 K, whether or not that survives to this temperature.", "The force constants were fitted to the forces in 70 randomly displaced supercells, with Born charges found by perturbation theory with r²SCAN.", "The strongest bonds set the cubic forces' share, which says little of a loosely held atom.", "The carriers' medians are weighted by the heat that each mode carries, and that of the free path needn't be the product of the other two. These medians follow whichever modes still carry the heat, so more scattering can raise them.", "Branches are counted from the lowest at each wavevector.", "The phonons' mesh has 125 wavevectors, and a listed mode's share of the heat is that of all its equivalent wavevectors together. The modes nearest Γ also stand for the longer waves that the mesh misses, so their shares, and those of the lowest frequencies, depend on the mesh. The four-phonon rates are sampled at random, so the lifetime and share of a mode that is scattered mostly that way can be far off.", "Tunnelling between branches is in the conductivity, and is left out of the shares of the heat and of the medians.", "An element's sites are numbered in the order in which the structure lists them.", "Wavevectors q are in the reciprocal axes of the conventional cell.", "The values leave out spin–orbit coupling.", "The remaining notes are on the crystal's structure and ground state.", "The gap in r²SCAN is typically 20 to 30% too narrow, by our tests."], "caution": "Some of these results are doubtful; see the notes after them.", "values": {"conductivity_W_per_m_K": 0.94, "conductivity_by_axis_W_per_m_K": {"a": 0.93, "b": 0.85, "c": 0.95}, "principal_conductivities_W_per_m_K": [0.82, 0.85, 1.1], "isotopically_pure_conductivity_W_per_m_K": 0.94, "conductivity_in_100_nm_grains_W_per_m_K": 0.87, "conductivity_by_axis_within_one_100_nm_grain_W_per_m_K": {"a": 0.86, "b": 0.79, "c": 0.88}, "frequency_below_which_heat_is_carried_in_100_nm_grains_cm-1": {"50%": 38, "90%": 302}, "percent_of_heat_by_the_lowest_three_branches_in_100_nm_grains": 56, "lattice_thermal_diffusivity_mm2_per_s": 0.38, "isochoric_heat_capacity_MJ_per_m3_K": 2.47, "heat_carriers": {"median_free_path_nm": 9.9, "median_speed_km_per_s": 1.9, "median_lifetime_ps": 4.7, "percent_of_heat_capacity_that_carries_half_the_heat": 0.46}, "frequency_below_which_heat_is_carried_cm-1": {"50%": 36, "90%": 246}, "percent_of_heat_by_frequency_cm-1": {"0 to 100": 82, "100 to 200": 6, "200 to 300": 3, "300 to 400": 2, "400 to 500": 0, "500 to 600": 1, "600 to 700": 0, "over 700": 5}, "percent_of_heat_by_branch": {"1": 22, "2": 18, "3": 21, "4": 5, "5": 2, "6": 2, "7 to 126": 29}, "modes_that_carry_the_most_heat": [{"branch": 3, "at": "q = (0, 0, 1/5)", "equivalent_wavevectors": 2, "frequency_cm-1": 32, "speed_km_per_s": 3.7, "lifetime_ps": 8.8, "percent_of_heat": 5.2}, {"branch": 3, "at": "q = (1/5, 0, 0)", "equivalent_wavevectors": 2, "frequency_cm-1": 31, "speed_km_per_s": 3.8, "lifetime_ps": 8.9, "percent_of_heat": 4.8}, {"branch": 1, "at": "q = (0, 1/5, 0)", "equivalent_wavevectors": 2, "frequency_cm-1": 15, "speed_km_per_s": 2.0, "lifetime_ps": 29, "percent_of_heat": 4.5}, {"branch": 2, "at": "q = (1/5, 0, −1/5)", "equivalent_wavevectors": 2, "frequency_cm-1": 23, "speed_km_per_s": 2.3, "lifetime_ps": 13, "percent_of_heat": 2.8}, {"branch": 1, "at": "q = (1/5, 1/5, 0)", "equivalent_wavevectors": 4, "frequency_cm-1": 25, "speed_km_per_s": 1.9, "lifetime_ps": 11, "percent_of_heat": 2.8}, {"branch": 3, "at": "q = (1/5, 0, −1/5)", "equivalent_wavevectors": 2, "frequency_cm-1": 33, "speed_km_per_s": 2.9, "lifetime_ps": 7.7, "percent_of_heat": 2.6}, {"branch": 2, "at": "q = (1/5, 1/5, −1/5)", "equivalent_wavevectors": 4, "frequency_cm-1": 27, "speed_km_per_s": 1.9, "lifetime_ps": 10, "percent_of_heat": 2.5}, {"branch": 3, "at": "q = (1/5, 1/5, 0)", "equivalent_wavevectors": 4, "frequency_cm-1": 36, "speed_km_per_s": 2.7, "lifetime_ps": 5.0, "percent_of_heat": 2.3}], "heat_capacity_weighted_anharmonic_linewidth_percent_of_frequency": 5.9, "that_linewidth_without_four_phonon_scattering_percent": 3.6, "cubic_forces_at_classical_thermal_displacements_percent_of_harmonic": 19, "four_phonon_percent_of_heat_carrying_phonons_scattering": 28, "tunnelling_percent_of_conductivity": 47}, "structure": {"cell": {"a": 9.184, "b": 8.866, "c": 7.805, "beta": 106.97}, "sites": [["Sn", "2a", 0, 0, 0], ["Sn", "4e", 0.3034, 0.0704, 0.7062], ["P", "4e", 0.1385, 0.6836, 0.8716], ["P", "4e", 0.3341, 0.4701, 0.7855], ["O", "4e", -0.0038, 0.1385, 0.7895], ["O", "4e", 0.1369, 0.6469, 0.4034], ["O", "4e", 0.1489, 0.5944, 1.039], ["O", "4e", 0.1939, 0.0989, 0.1462], ["O", "4e", 0.289, 0.6445, 0.8127], ["O", "4e", 0.3619, 0.1116, 0.4621], ["O", "4e", 0.5318, -0.0291, 0.7878]], "relaxed_in": "r²SCAN", "starting_structure": "a calculated one from the Materials Project"}, "ground_state": {"method": "r²SCAN", "program": "dft", "energy_above_hull_meV_per_atom": 34, "magnetic_order": "none"}, "notes_on_the_results": {"notes": ["The direction of the lowest principal value lies 35° from a.", "The conductivity would be 30% higher without four-phonon scattering, and unchanged in the relaxation-time approximation.", "Our own correction for the longest sound waves, which phono3py's mesh samples poorly, gives 10% of the conductivity.", "The grains' walls are taken to scatter every phonon. The conductivity in grains includes 0.44 W/(m K) of tunnelling, which was calculated again with the walls' scattering added to the modes' widths. The values by axis within one grain include tunnelling.", "Tunnelling isn't calculated again for the mean values without four-phonon scattering and with one isotope of each element, but is held at 0.44 W/(m K).", "By the fitted force constants, the lowest optical mode at Γ is 31 cm⁻¹, moving the atoms mostly along a, with 62% of its kinetic energy on Sn (56% on Sn2), 28% on O and 10% on P; and the lowest mode of the waves that double the cell, at q = (1/2, 0, 0), is 18 cm⁻¹, moving the atoms mostly along b, with 52% of its kinetic energy on Sn (28% on Sn2 and 24% on Sn1), 32% on O and 16% on P (10% on P1). Under 40 cm⁻¹ the fit can be off by tens of cm⁻¹, and can hide a weak instability. A mode can be low because its atoms are heavy, so these shares needn't show which atom is held most loosely.", "At 600 K its phonons are strongly damped. Heat then also shifts their frequencies, which is left out, and can change the value by a third or more.", "A separate calculation of its harmonic spectrum, by frozen waves, found no imaginary mode at its own wavevectors.", "The remaining notes are on the crystal's structure and ground state.", "The crystal's relaxation moved far from the starting structure."]}, "run_times": {"this_property": ["Drawing of randomly displaced supercells: 6 s on 4 vCPUs (AMD EPYC).", "r²SCAN single point, 74 runs: from 9 s (126 atoms, 2 k-points) to 51 s (210 atoms, 4 k-points) on 16 vCPUs, summing to 25 min.", "r²SCAN DFPT permittivity and Born charges with their ground state (42 atoms, 16 k-points, further k-points of its own for the field's response): 31 s on 16 vCPUs (AMD EPYC).", "phono3py and FourPhonon, phonon Boltzmann transport with three-phonon scattering and randomly sampled four-phonon processes, after a fit of force constants to given forces (42 atoms, 125 three-phonon q-points): 16 min on 16 vCPUs (AMD EPYC).", "Together these used 11 vCPU-hours."]}}